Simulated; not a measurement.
{"formula": "RbAsIF3", "space_group": "P-1", "property": "refractive index and optical absorption", "method": {"name": "r²SCAN by independent particles, moved to HSE06's gap, without excitons, local fields, phonons or spin–orbit coupling", "program": "dft", "known_error": "In our tests on 54 crystals with direct gaps over 1.2 eV, it missed the refractive index measured below the gap by 3% on average, while Abbe numbers were about a quarter too high, and absorption near the edge was often only half the measured."}, "notes": ["Local fields, which are strong in a molecule or a molecular ion, would lower the index most along its bonds, and can halve the birefringence. If p, d or f levels of I form a band edge, spin–orbit coupling mixes them, which can brighten a weak or forbidden transition, though not one that parity forbids, and can shrink the spread between polarisations.", "The onsets rest on HSE06's gap, which is too narrow in such halides, and leave out excitons, which lower a real edge and so take back part of that error. In our tests on five, that gap lay from 1.5 eV under the measured edge of absorption to 0.3 above it.", "Coordinates of k are in the reciprocal axes of the conventional cell.", "The remaining notes are on the crystal's structure and ground state.", "The gap of a halide in r²SCAN is typically 25 to 35% too narrow, by our tests.", "With spin–orbit coupling a gap in r²SCAN is usually too narrow, so it needn't be nearer the real one than the gap without."], "caution": "Some of these results are doubtful; see the notes after them.", "structure": {"cell": {"a": 5.256, "b": 8.018, "c": 8.079, "alpha": 65.88, "beta": 79.46, "gamma": 73.3}, "sites": [["Rb", "2i", 0.1335, 0.1836, 0.1356], ["As", "2i", 0.3381, 0.5914, 0.2771], ["I", "2i", 0.2573, 0.1895, 0.6163], ["F", "2i", 0.1564, 0.5174, 0.1675], ["F", "2i", 0.335, 0.8011, 0.0762], ["F", "2i", 0.3602, 0.5267, 0.8067]], "relaxed_in": "r²SCAN", "starting_structure": "a calculated one from the Alexandria database"}, "values": {"refractive_index_at_long_wavelengths": 1.79, "electronic_permittivity": 3.19, "refractive_index_at_589_nm": 1.84, "refractive_index_at_589_nm_by_polarisation": {"at 4° from c": 1.72, "at 40° from b": 1.89, "at 25° from a": 1.92}, "birefringence_at_long_wavelengths": 0.162, "birefringence_at_589_nm": 0.199, "abbe_number": 18, "onset_of_direct_absorption_at_1_per_μm_eV": 4.42, "onset_above_band_gap_eV": 0.01, "onset_of_direct_absorption_at_10_per_μm_eV": 4.61, "direct_absorption_at_589_nm_per_μm": 0, "efficiency_of_an_ideal_solar_cell_0.5_μm_thick_by_direct_absorption_percent": 0.0}, "ground_state": {"method": "r²SCAN", "program": "dft", "energy_above_hull_meV_per_atom": 0, "magnetic_order": "none"}, "notes_on_the_results": {"notes": ["Every transition is moved up by 0.60 eV, which makes the least direct gap 4.42 eV, as in HSE06. That is also its band gap, to within 0.02 eV.", "The transition across r²SCAN's least direct gap, at a point near k = (0.02, 0.56, 0.15), is weak: its Kane energy 2|p|²/m is 0.54 eV, as a mean over polarisations. The first transition at that point whose mean Kane energy is 1 eV or more lies 0.59 eV higher.", "Some polarisation reaches 1 per μm at 4.42 eV, and at 4.80 eV all of them do, a spread of 0.38 eV. The first polarisation lies at 14° from b and the last at 10° from c, 86° apart.", "Up to 11 eV, the mean ε₂, smoothed by 0.1 eV, has peaks of 6.7 at 5.3 eV and 3.0 at 9.3 eV.", "Spin–orbit coupling, which is left out, narrows the least direct gap by 0.13 eV, and may move the onsets by as much.", "The remaining notes are on the crystal's structure and ground state.", "The crystal's relaxation moved far from the starting structure."]}, "run_times": {"this_property": ["HSE06 single point with band energies (12 atoms, 24 k-points, bands at 6 k-points): 28 s on 16 vCPUs (Intel Xeon).", "r²SCAN single point with independent-particle optics (12 atoms, 72 k-points, 36-point k-mesh for the optics, 117 bands, k·p interpolation between the k-points): 96 s on 4 vCPUs (Intel Xeon).", "r²SCAN single point with independent-particle optics (12 atoms, 72 k-points, 1 k-point for the optics, 28 empty bands): 27 s on 4 vCPUs (Intel Xeon).", "Together these used 16 vCPU-minutes."]}}